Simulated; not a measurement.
{"formula": "Pd2TeO6", "space_group": "P4_2/mnm", "property": "magnetic ground state among collinear orders", "method": {"name": "r²SCAN", "program": "dft", "known_error": "On oxides and halides that come out as metals without a U in our tests, it told rightly whether a magnet has a net moment or is an antiferromagnet in 25 of 44, and gave moments to 32 of 38 that have no magnetic order. Its competing phases and elements may have used any of our builds. Put on one zero, their energies agreed within 0.13 meV per atom in nine of ten, but about one magnetic run in fifty ended in another state."}, "notes": ["The values leave out spin–orbit coupling."], "caution": "Some of these results are doubtful; see the notes after them.", "structure": {"cell": {"a": 4.662, "c": 9.498}, "sites": [["Pd", "4e", 0, 0, 0.332], ["Te", "2a", 0, 0, 0], ["O", "4f", 0.3022, 0.3022, 0], ["O", "8j", 0.3085, 0.3085, 0.3375]], "relaxed_in": "r²SCAN", "starting_structure": "a calculated one from the Alexandria database"}, "values": {"magnetic_order": "none", "kind_of_order_is_decided_in_this_method": true, "net_moment_μB_per_formula_unit": 0.0}, "ground_state": {"method": "r²SCAN", "program": "dft", "energy_above_hull_meV_per_atom": 8}, "notes_on_the_results": {"notes": ["No lower state came from starting with parallel or opposed spins.", "The ground state's bands, in r²SCAN, touch or overlap only slightly, and that functional can close a real gap."]}}